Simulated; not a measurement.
{"what": "The least recoil energy that knocks SiH off a surface, as in sputtering and in the ion step of plasma atomic layer etching", "surface": "bare Si(100), with buckled dimers (p(2×2)), then modified (added H: 6 in the cell, or 5.1 per nm²)", "kick": "It's given to the group SiH, led by its Si, along the outward normal.", "series": "Other records change the material, its ending, the modifier, its coverage, the kicked atoms or the angle.", "method": "Born–Oppenheimer molecular dynamics in plane-wave PAW DFT, with r²SCAN in VASP, a cutoff of 400 eV and no dipole correction. It has a shifted 2×2 mesh, Gaussian smearing of 0.08 eV, whose free energy it follows, and the PAW files H and Si.", "search": "The kicked atoms are given one common velocity, and the rest start still, at 0 K. Velocity Verlet moves them on VASP's forces, with no thermostat and a time step that keeps each move under about 0.1 Å. As bonds stretch, the electrons are solved again from spin-polarised starts, and a lower state is taken. A trial near the threshold then goes back to about where that state became the lower. The energy that it still gains is added to the outward motion of the kicked atoms and their ligands. A trial ends once the leading atom has turned back, or has come clear, with whatever it carries, by 2.5 Å more than the covalent radii's sum and at least 4 Å, or by 0.8 Å less once it's over the whole slab and pulled by under 0.2 eV/Å. One that does neither in 1.6 ps or 700 steps, or that nears the slab's next image, counts as not leaving. One that is clear counts as leaving if it has energy to spare. That is its kinetic energy along the normal, less the binding that remains and the numerical drift of the total energy, of which a hot molecule, or one with atoms that weren't kicked, is charged only its rise's share. The binding comes from the slab and the fragment calculated apart, each neutral and as it stands. Kicks are tried until one that takes it off and one that doesn't lie within 6%. That assumes that a stronger kick never does less, which can fail where the atom runs into others or can take them with it. Where that seemed likely, a weaker kick was tried too.", "limits": "This is one site and one direction, and counts only the first flight. What leaves is taken to be neutral, and the electrons stay in their lowest state that was found. Their total spin is free to change, which a real flight may be too quick for, and would then cost more. There are no vibrations, which would spread the threshold, and no spin–orbit coupling, which would lower it for a heavy open-shell atom. It isn't the ion energy at which sputtering begins, since an ion passes on only part of its energy, and that has to be turned outwards.", "check_against_measurements": "Three thresholds in r²SCAN were checked against electron-beam damage. A threshold's largest part is the energy to free an atom, which was checked by 24 elements' cohesive energies, without zero-point or spin–orbit terms. In r²SCAN those are a mean of 0.36 eV (6%) off, and the differences between elements 0.51 eV (25%), of which 94% have the right sign. The three thresholds meet the marks that were set beforehand, but those differences miss theirs, of 20%, so a comparison between elemental solids is rough. Si's own cohesive energy is 4.67 eV, 0.2% over its sublimation enthalpy at 298 K (CODATA, 1989). Its bonds to other elements weren't checked.", "slab": "H₂₂Si₅₆, over 118 Å². The slab was cut from the bulk crystal, with 7 atomic layers and an H-capped back. The lowest 2 layers and their H are held. Of the surface before its modification: The p(2×2) buckling stands in for the real face's closely related c(4×2). The modified layer is the lowest, in r²SCAN+rVV10 in our DFT code, of those that learned potentials proposed after 5,100 trial structures. A plasma leaves a layer that is less ordered, and often thicker. Its lattice is r²SCAN+rVV10's, from our DFT code. Its free atoms were relaxed in r²SCAN in VASP, to a largest force of 0.03 eV/Å.", "threshold_in_r²SCAN": {"eV": 9.52, "between_eV": [9.345, 9.696], "found": "as the middle of those two kicks, to within 1.8%", "the_Si_leaves_just_above_it_as": "SiH", "ratio_to_the_frozen_removal_energy": 1.37, "note": "After a kick of 9.345 eV, SiH turns back, with any bonds to the slab stretched far or broken. It then still has 0.9 eV of sideways motion, and wasn't followed further, so it might bounce off, and a kick under this threshold remove it in the end."}, "the_kicked_atoms": {"about": "In r²SCAN, before the kick. Bonds are judged by distance, up to 1.25 times the covalent radii's sum, but none is counted between a compound's cations, and only one for an H on a non-metal. Bader's charges scatter by about 0.1 e between like atoms, and divide a bond between the host's own atoms unreliably.", "kicked_mass_Da": 29.1, "depth_of_the_Si_under_the_highest_atom_Å": 1.39, "bonds_to_the_rest_Å": {"Si–Si": [2.35, 2.36, 2.4]}, "bonds_within_the_group_Å": {"Si–H": [1.49]}, "Bader_charges_e": {"the_kicked_Si": 0.71, "the_whole_group": 0.1, "mean_of_the_atoms_that_hold_it": {"Si": 0.18}}, "the_slab's_gap_on_these_k_points_eV": 1.06}, "frozen_removal_energy": {"about": "The energy to take the kicked atoms far away with every atom frozen, theirs and the slab's, as single points on the r²SCAN structure. The slab and the free atoms are each neutral, and each the lowest that a few starting spins led to. The other methods start from r²SCAN's electronic states, and only rVV10 has long-range dispersion. Nothing relaxes, so it's more than a desorption energy.", "eV": {"r²SCAN": 6.97, "r²SCAN+rVV10": 7.13, "PBEsol": 7.03, "RPBE": 6.28, "HSE06": 7.07}, "the_methods": "agree that it costs energy", "spread_eV": 0.85, "spread_%_of_r²SCAN's": 12.1, "moments_in_r²SCAN_μB": {"free SiH": 1, "the slab that is left": 1.0}}, "trials_in_r²SCAN": [{"kick_eV": 9.345, "outcome": "the Si turned back, while still moving fast sideways", "after_fs": 193, "steps_calculated": 165, "highest_rise_of_the_group's_centre_Å": 4.39, "gained_by_changes_of_spin_state_eV": 0.03, "drift_of_the_total_energy_%_of_the_kick": -0.1}, {"kick_eV": 9.696, "outcome": "SiH leaves", "after_fs": 128, "steps_calculated": 102, "highest_rise_of_the_group's_centre_Å": 4.78, "kinetic_energy_along_the_normal_eV": 0.59, "binding_that_remains_eV": 0.13, "spare_eV": 0.47, "gained_by_changes_of_spin_state_eV": 0.03, "drift_of_the_total_energy_%_of_the_kick": -0.1}, {"kick_eV": 10.06, "outcome": "SiH leaves", "after_fs": 106, "steps_calculated": 87, "highest_rise_of_the_group's_centre_Å": 4.66, "kinetic_energy_along_the_normal_eV": 1.42, "binding_that_remains_eV": 0.13, "spare_eV": 1.28, "gained_by_changes_of_spin_state_eV": 0.05, "drift_of_the_total_energy_%_of_the_kick": 0.3}], "the_slowest_flight_that_left": {"about": "In r²SCAN, after the kick of 9.696 eV. The rise, the kinetic energy and the pull are along the normal, for the centre of mass of the kicked atoms with any ligands that hung on them, less any that have broken away. Their moment is that within the PAW spheres, which hold only part of it.", "columns": ["fs", "rise_Å", "kinetic_energy_eV", "the_cell's_potential_energy_eV", "pull_back_eV_per_Å", "moment_μB"], "rows": [[6.84, 0.54, 8.62, 1.06, 3.59, 0.0], [14.16, 1.05, 6.39, 3.13, 4.73, 0.0], [22.79, 1.56, 4.16, 5.09, 3.49, 0.03], [32.39, 2.02, 2.96, 6.1, 1.82, 0.02], [44.21, 2.51, 2.2, 6.17, 1.47, 0.01], [58.69, 3.01, 1.55, 6.64, 0.95, 0.0], [75.12, 3.51, 1.23, 7.3, 0.43, 0.2], [93.74, 4.01, 0.99, 7.27, 0.65, 0.22], [115.68, 4.52, 0.66, 7.44, 0.44, 0.22]], "hardest_pull_eV_per_Å": 4.74, "at_a_rise_of_Å": 1.14, "as_SiH_comes_clear": {"angle_from_the_normal_deg": 47, "kinetic_energy_of_its_sideways_motion_eV": 0.67, "kinetic_energy_of_its_rotation_and_vibration_eV": 0.19, "kinetic_energy_of_the_slab_eV": 0.69, "largest_move_of_an_atom_of_the_slab_Å": 1.66}}, "tests_of_the_method": {"The frozen removal energy in r²SCAN on a Γ-centred 3×3 mesh": {"eV": 6.97, "difference_eV": 0.0, "difference_%": 0.0}}, "structure": {"about": "In Å, with atoms counted from 0.", "cell": [[10.872, 0.0, 0.0], [0.0, 10.872, 0.0], [0.0, 0.0, 24.3]], "symbols": ["Si", "Si", "Si", "Si", "Si", "Si", "Si", "Si", "Si", "Si", "Si", "Si", "Si", "Si", "Si", "Si", "H", "H", "H", "H", "H", "H", "H", "H", "H", "H", "H", "H", "H", "H", "H", "H", "Si", "Si", "Si", "Si", "Si", "Si", "Si", "Si", "Si", "Si", "Si", "Si", "Si", "Si", "Si", "Si", "Si", "Si", "Si", "Si", "Si", "Si", "Si", "Si", "Si", "Si", "Si", "Si", "Si", "Si", "Si", "Si", "Si", "Si", "Si", "Si", "Si", "Si", "Si", "Si", "H", "H", "H", "H", "H", "H"], "positions": [[5.436, 5.436, 2.928], [8.154, 8.154, 2.928], [5.436, 0.0, 2.928], [8.154, 2.718, 2.928], [0.0, 5.436, 2.928], [2.718, 8.154, 2.928], [0.0, 0.0, 2.928], [2.718, 2.718, 2.928], [9.513, 6.795, 4.287], [1.359, 9.513, 4.287], [9.513, 1.359, 4.287], [1.359, 4.077, 4.287], [4.077, 6.795, 4.287], [6.795, 9.513, 4.287], [4.077, 1.359, 4.287], [6.795, 4.077, 4.287], [4.622, 4.638, 2.007], [6.25, 6.233, 2.007], [7.356, 7.339, 2.007], [8.951, 8.968, 2.007], [4.644, 10.056, 2.0], [6.227, 0.815, 2.0], [7.338, 1.927, 2.0], [8.969, 3.509, 2.0], [0.791, 6.251, 2.0], [10.08, 4.62, 2.0], [3.533, 8.945, 2.0], [1.903, 7.362, 2.0], [0.814, 0.798, 2.007], [10.057, 10.074, 2.007], [1.92, 1.904, 2.007], [3.515, 3.532, 2.007], [8.18, 5.409, 5.649], [0.023, 8.13, 5.642], [8.127, 0.032, 5.64], [10.847, 2.742, 5.646], [2.686, 5.462, 5.64], [5.419, 8.17, 5.647], [2.741, 10.849, 5.646], [5.459, 2.695, 5.642], [1.349, 6.79, 7.092], [4.082, 9.507, 7.081], [1.359, 1.359, 6.92], [4.063, 4.074, 6.902], [6.801, 6.789, 6.931], [9.516, 9.527, 6.902], [6.799, 1.369, 7.092], [9.516, 4.073, 7.097], [-0.007, 5.437, 8.509], [2.716, 8.156, 8.479], [0.002, -0.002, 8.231], [2.72, 2.716, 8.231], [5.446, 5.4, 8.23], [8.19, 8.143, 8.23], [5.434, 10.874, 8.479], [8.152, 2.725, 8.509], [4.114, 6.684, 9.723], [6.906, 9.476, 9.722], [4.004, 1.435, 9.724], [6.744, 4.187, 9.762], [9.402, 6.846, 9.762], [1.283, 9.585, 9.724], [9.598, 1.278, 9.731], [1.44, 3.992, 9.731], [3.24, 4.885, 10.963], [6.192, 7.398, 10.488], [2.22, 0.498, 10.943], [4.96, 3.204, 10.949], [7.749, 5.841, 11.146], [10.386, 8.63, 10.949], [8.704, 10.35, 10.963], [0.518, 2.2, 10.95], [2.603, 0.115, 12.334], [11.014, 2.576, 12.345], [8.297, 10.723, 12.349], [5.312, 2.817, 12.347], [2.867, 5.293, 12.349], [10.772, 8.278, 12.347]], "held_atoms": [0, 1, 2, 3, 4, 5, 6, 7, 8, 9, 10, 11, 12, 13, 14, 15, 16, 17, 18, 19, 20, 21, 22, 23, 24, 25, 26, 27, 28, 29, 30, 31], "kicked_atoms": [64, 76], "direction_of_the_kick": [0, 0, 1], "moves_of_over_0.2_Å_by_the_end_of_the_trial_at_9.696_eV": {"Si 51": [0.16, 0.08, 0.23], "Si 52": [-0.03, -0.08, 0.33], "Si 54": [-0.06, 0.1, 0.17], "Si 55": [-0.07, 0.05, 0.18], "Si 56": [-0.46, -0.28, 0.17], "Si 58": [0.07, 0.09, 0.26], "Si 59": [-0.14, -0.21, 0.34], "Si 63": [0.12, 0.29, 0.05], "Si 64": [1.27, -1.11, 4.8], "Si 65": [-0.47, -0.01, 0.04], "Si 67": [0.31, -0.44, 0.74], "Si 68": [-0.18, 0.13, -0.26], "Si 71": [0.13, 0.21, 0.03], "H 73": [0.1, 0.18, 0.03], "H 75": [1.02, -1.15, -0.63], "H 76": [1.1, -0.3, 4.19]}}, "run_times": ["r²SCAN relaxation in VASP (78 atoms): 243 s on 32 vCPUs (Intel Xeon).", "single point in VASP (r²SCAN), 6 runs (76 to 78 atoms): 63 to 590 s each on 32 vCPUs (AMD EPYC, Intel Xeon).", "single points of a free atom or molecule in VASP, in several spin states (r²SCAN), 3 runs (2 atoms): 34 to 46 s each on 16 vCPUs (AMD EPYC).", "a leg of a r²SCAN trajectory in VASP, 8 runs (78 atoms): 1,853 to 4,799 s each on 32 vCPUs (AMD EPYC, Intel Xeon).", "single points in VASP (r²SCAN, r²SCAN+rVV10, PBEsol, RPBE), 2 runs (76 to 78 atoms): 89 to 375 s each on 32 vCPUs (AMD EPYC).", "single points of a free atom or molecule in VASP, in several spin states (r²SCAN, r²SCAN+rVV10, PBEsol, RPBE) (2 atoms): 46 s on 16 vCPUs (AMD EPYC).", "r²SCAN single point in VASP, with Bader's charges by critic2 (78 atoms): 116 s on 32 vCPUs (AMD EPYC).", "single points in VASP (r²SCAN, HSE06), 2 runs (76 to 78 atoms): 438 to 857 s each on 32 vCPUs (Intel Xeon).", "single points of a free atom or molecule in VASP, in several spin states (r²SCAN, HSE06) (2 atoms): 46 s on 16 vCPUs (AMD EPYC)."]}